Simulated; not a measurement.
{"formula": "BaPtBiSb", "space_group": "Cmcm", "property": "relaxed structure and formation energy", "method": {"name": "r²SCAN+rVV10", "program": "dft"}, "notes": ["A learned potential took the relaxation's first steps, and DFT finished it. No distortion of lower symmetry was looked for, except any that an order of spins or orbitals brings, so the crystal may be unstable against one.", "The values with spin–orbit coupling rest on a further run, with no atom moved. All the others leave it out. In our tests on four compounds of Pb, formation energies lay 0.12 eV per atom below measured enthalpies on average without the coupling, and 0.03 below with it.", "The hull is built from a list of measured and predicted phases of these elements, in the same method. Most of those were relaxed by a learned potential and then loosely by DFT, which in a few left the potential's cell as it was.", "In our tests the cohesive energies of 22 transition metals missed by 0.4 eV per atom on average, and a compound carries its elements' errors in proportion.", "Without spin–orbit coupling, which lowers free atoms of Tl, Pb, Bi and Po, the cohesive energy is too high.", "The states at the Fermi level are averaged over about 0.1 eV.", "The formation energy is relative to bcc Ba, fcc Pt, rhombohedral Bi and rhombohedral Sb.", "Our list of phases has no other structure of this formula, so none was compared."], "structure": {"cell": {"a": 4.902, "b": 18.81, "c": 5.057}, "sites": [["Ba", "4c", 0, 0.1095, 0.25], ["Pt", "4c", 0, 0.3056, 0.25], ["Bi", "4c", 0, 0.4537, 0.25], ["Sb", "4c", 0, 0.7474, 0.25]], "relaxed_in": "r²SCAN+rVV10", "before_relaxation": {"source": "a calculated one from the Open Quantum Materials Database", "space_group": "Cmcm", "cell": {"a": 4.952, "b": 19.026, "c": 5.099}, "sites": [["Ba", "4c", 0, 0.1096, 0.25], ["Pt", "4c", 0, 0.3059, 0.25], ["Bi", "4c", 0, 0.4535, 0.25], ["Sb", "4c", 0, 0.7471, 0.25]]}}, "values": {"formation_energy_eV_per_atom": -0.872, "energy_above_hull_meV_per_atom": 0, "cohesive_energy_eV_per_atom": 4.29, "band_gap_eV": 0.0, "states_at_fermi_level_per_eV_per_atom": 0.35, "unenhanced_sommerfeld_coefficient_mJ_per_K2_per_mol_of_atoms": 0.83, "density_g_per_cm3": 9.45, "volume_Å3_per_atom": 29.14, "magnetic_order": "none", "formation_energy_with_spin_orbit_eV_per_atom": -0.851, "band_gap_with_spin_orbit_eV": 0.0, "states_at_fermi_level_with_spin_orbit_per_eV_per_atom": 0.39, "dimensions_of_bonding": 3, "is_polar": false, "nearest_neighbours_Å": {"Pt–Sb": 2.68, "Pt–Bi": 2.79, "Ba–Sb": 3.57}, "neighbours": {"Ba": "4 Sb (2 at 3.57 and 2 at 3.69 Å), 5 Pt (1 at 3.69 and 4 at 3.87 Å) and 6 Bi (4 at 3.72 and 2 at 3.82 Å)", "Pt": "4 Sb (2 at 2.68 and 2 at 2.72 Å), 1 Bi at 2.79 Å and 5 Ba (1 at 3.69 and 4 at 3.87 Å)", "Bi": "1 Pt at 2.79 Å, 2 Bi at 3.07 Å and 6 Ba (4 at 3.72 and 2 at 3.82 Å)", "Sb": "4 Pt (2 at 2.68 and 2 at 2.72 Å), 4 Sb at 3.52 Å and 4 Ba (2 at 3.57 and 2 at 3.69 Å)"}, "lowest_mixture_of_other_formulas": [{"formula": "BaPt2Sb2", "space_group": "C2/m", "share_of_atoms": 0.625, "formation_energy_eV_per_atom": -0.894, "structure_is_from": "our own calculations"}, {"formula": "BaBi2", "space_group": "P2_1/m", "share_of_atoms": 0.375, "formation_energy_eV_per_atom": -0.817, "structure_is_by_analogy": true}], "energy_above_that_mixture_meV_per_atom": -7}, "notes_on_the_results": {"notes": ["The relaxed crystal is itself among the listed phases, one from OQMD.", "No moments survive from a start with parallel spins."], "on_the_method": {"known_error": "On compounds with a large volume per atom in our tests, it missed measured formation enthalpies by 0.06 eV per atom and volumes by 1.7% on average. Its competing phases and elements may have used any of our builds. Put on one zero, their energies agreed within 0.13 meV per atom in nine of ten, but about one magnetic run in fifty ended in another state."}}, "run_times": {"relaxation_and_ground_state": ["The learned potential PET-MAD, first guess at the structure, which DFT may not use (8 atoms): 11 s on 4 vCPUs (AMD EPYC).", "r²SCAN+rVV10 single point, 2 runs (8 atoms): 11 s (48 k-points, spin-polarised) and 11 s (189 k-points, light settings) on 4 vCPUs (AMD EPYC).", "r²SCAN+rVV10 single point, 2 runs (8 atoms): 9 s (400 k-points) and 9 s (189 k-points, spin-polarised, light settings) on 16 vCPUs (AMD EPYC).", "r²SCAN+rVV10 relaxation, 2 runs (8 atoms, 5 steps): 11 s (160 k-points) and 14 s (400 k-points) on 16 vCPUs (AMD EPYC).", "r²SCAN+rVV10 single point with band energies (8 atoms, 216 k-points, bands at 202 k-points): 11 s on 16 vCPUs (AMD EPYC).", "r²SCAN+rVV10 single point with density of states (8 atoms, 72 k-points, 576-point k-mesh for the density of states): 14 s on 16 vCPUs (AMD EPYC).", "r²SCAN+rVV10+SOC single point with density of states (8 atoms, 72 k-points, 576-point k-mesh for the density of states): 22 s on 16 vCPUs (AMD EPYC).", "Together these used 26 vCPU-minutes."]}}